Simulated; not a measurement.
{"formula": "Ag2S", "space_group": "Cmcm", "property": "lattice thermal conductivity", "of": {"temperature_K": 300}, "method": {"name": "the phonons' Boltzmann equation with three-phonon, four-phonon and isotope scattering, and wave-like tunnelling between branches, on forces from r²SCAN", "program": "The DFT code, phono3py 4.13 and FourPhonon 1.3, with our own scripts for the force constants", "known_error": "In our tests near 300 K, some in PBEsol, crystals that were too anharmonic for this method or had imaginary modes came out at 0.3 to 4 times the measured value."}, "notes": ["An element's sites are numbered in the order in which the structure lists them.", "Wavevectors q are in the reciprocal axes of the conventional cell.", "The remaining notes are on the crystal's structure and ground state.", "r²SCAN puts Cu's and Ag's filled d levels too high, so such a compound's gap is typically 0.6 to 1.1 eV too narrow, and can close."], "caution": "Some of these results are doubtful; see the notes after them.", "values": {"conductivity_W_per_m_K": null}, "structure": {"cell": {"a": 4.759, "b": 6.964, "c": 7.379}, "sites": [["Ag", "4a", 0, 0, 0], ["Ag", "4c", 0, 0.3872, 0.25], ["S", "4c", 0, 0.7751, 0.25]], "relaxed_in": "r²SCAN", "starting_structure": "a measured one from the Crystallography Open Database"}, "ground_state": {"method": "r²SCAN", "program": "dft", "energy_above_hull_meV_per_atom": 0, "magnetic_order": "none"}, "notes_on_the_results": {"notes": ["The conductivity isn't settled, since at 300 K the calculated widths of its phonons are on average 48.2% of their frequencies, counting none as over 100%, and we trust this perturbation theory only up to 8%. Without four-phonon scattering, whose calculated rates are unsure once they are so high, the mean width would be 17.0%. The fitted force constants give no imaginary phonon.", "The solution itself came to 0.38 W/(m K), as a mean over directions. That and the figures below may be far off, and count as no values. In our tests, crystals that were too anharmonic mostly came out at 0.4 to 0.9 times their measured conductivities, but CuI at 4 times. The force constants were fitted to the forces in 156 randomly displaced supercells, with Born charges found by perturbation theory with r²SCAN.", "By direction, the solution came to 0.52 W/(m K) along a, 0.28 along b and 0.35 along c.", "The heat capacity is 1.94 MJ/(m³ K). In displacements as large as classical thermal motion's, the cubic forces are 29% of the harmonic ones. The strongest bonds set that figure, which says little of a loosely held atom. Over all the modes, most of which carry little heat, the phonons' widths are on average 48.2% of their frequencies, and would be 17.0% without four-phonon scattering. Four-phonon collisions make 52% of the scattering of those that carry the heat.", "Half of the heat is carried by phonons below 94 cm⁻¹, and nine tenths below 250, in a spectrum that reaches 311 and whose widest gap runs from 131 to 220. Half is carried by free paths of over 0.50 nm, in modes that hold 6.8% of the heat capacity. Half is carried by phonons that are faster than 1.7 km/s, and half by those that live longer than 0.27 ps. These medians follow whichever modes still carry the heat, so more scattering can raise them.", "By frequency, in steps of 50 cm⁻¹ from zero, the shares of the heat are 21, 33, 27, 0, 9 and 10%, with 1% above 300. By branch, counted from the lowest at each wavevector, the first 6 carry 5, 6, 5, 1, 1 and 2%, and the other 12 together 81%.", "These are the 8 modes with the largest shares of the heat on this mesh of 2,106 wavevectors, each with its number of equivalent wavevectors, its frequency, speed and lifetime, and their joint share: branch 3 at q = (1/13, 1/9, 0), ×4, 26 cm⁻¹, 3.4 km/s, 1.2 ps, 0.9%; branch 3 at q = (1/13, 0, 0), ×2, 22 cm⁻¹, 3.8 km/s, 1.5 ps, 0.8%; branch 2 at q = (0, 1/9, 1/9), ×4, 8 cm⁻¹, 1.2 km/s, 7.7 ps, 0.7%; branch 3 at q = (1/13, 0, 1/9), ×4, 24 cm⁻¹, 3.5 km/s, 0.87 ps, 0.6%; branch 3 at q = (1/13, 1/9, 1/9), ×8, 27 cm⁻¹, 3.1 km/s, 0.53 ps, 0.6%; branch 2 at q = (0, 1/9, 0), ×2, 6 cm⁻¹, 1.1 km/s, 11 ps, 0.4%; branch 3 at q = (0, 0, 1/9), ×2, 11 cm⁻¹, 2.0 km/s, 3.2 ps, 0.4%; branch 1 at q = (0, 1/9, 1/9), ×4, 8 cm⁻¹, 1.1 km/s, 5.7 ps, 0.4%. The modes nearest Γ also stand for the longer waves that the mesh misses, so their shares, and those of the lowest frequencies, depend on the mesh. The four-phonon rates are sampled at random, so the lifetime and share of a mode that is scattered mostly that way can be far off.", "It would be 61% higher without four-phonon scattering, the same with one isotope of each element, and the same by relaxation times, which treat every collision as resisting the flow. Tunnelling between modes gives 57% of it, or 0.22 W/(m K), which is left out of the shares of the heat above. In grains of 100 nm, whose walls scatter every phonon, it is 0.38 W/(m K), or 100% as much. Of the heat in those grains, tunnelling aside, half is carried below 94 cm⁻¹ and nine tenths below 250, and the lowest three branches carry 16%. With the bulk crystal's tunnelling, the conductivity within such a grain is 0.51 W/(m K) along a, 0.28 along b and 0.35 along c. Tunnelling isn't calculated again for the mean values without four-phonon scattering, with one isotope of each element and in grains, but is held at 0.22 W/(m K).", "By the fitted force constants, the lowest optical mode at Γ is 33 cm⁻¹, with 100% of its kinetic energy on Ag (73% on Ag1 and 27% on Ag2); and the lowest mode of the waves that double the cell, at q = (0, 0, 1/2), is 22 cm⁻¹, moving the atoms mostly along b, with 86% of its kinetic energy on Ag (50% on Ag2 and 37% on Ag1) and 14% on S. Under 40 cm⁻¹ the fit can be off by tens of cm⁻¹, and can hide a weak instability.", "At 300 K its phonons are strongly damped. Heat then also shifts their frequencies, which is left out, and can change the value by a third or more.", "A separate calculation of its harmonic spectrum, by frozen waves, found no imaginary mode at its own wavevectors.", "The remaining notes are on the crystal's structure and ground state.", "Its volume ends 8% larger than in the measured structure from which it began, which is beyond the usual error.", "The crystal's relaxation began in space group P2_1/c with 12 atoms in the primitive cell, and ended within 0.03 Å of the higher symmetry of space group Cmcm.", "Only estimates put some other structures of this formula higher, so one may still be lower. They rest partly on a stored DFT result in the DFT code's r²SCAN+rVV10, shifted by a fit to the scale of the DFT code's r²SCAN, and partly on a structure that a learned potential relaxed, and DFT didn't."]}, "run_times": {"this_property": ["Drawing of randomly displaced supercells: 2 s on 4 vCPUs (AMD EPYC).", "r²SCAN single point, 152 runs: from 9 s (18 atoms, 12 k-points) to 38 s (30 atoms, 12 k-points) on 4 vCPUs (AMD EPYC), summing to 50 min.", "r²SCAN single point, 8 runs (30 atoms): from 10 s (16 k-points) to 22 s (3×3×3 k-mesh) on 16 vCPUs (AMD EPYC), summing to 1.9 min.", "r²SCAN DFPT permittivity and Born charges with their ground state (6 atoms, 144 k-points, 600-point k-mesh for the density and further k-points of its own for the field's response): 32 s on 16 vCPUs (AMD EPYC).", "phono3py and FourPhonon, phonon Boltzmann transport with three-phonon scattering and randomly sampled four-phonon processes, after a fit of force constants to given forces (6 atoms, 2,106 three-phonon q-points): 5.0 min on 16 vCPUs (Intel Xeon).", "Together these used 5.3 vCPU-hours."]}}